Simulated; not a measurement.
{"formula": "LaAgSb2", "space_group": "P4/nmm", "property": "the thermal expansion, the Grüneisen parameter, and the volume and bulk modulus when warm", "method": {"name": "quasi-harmonic phonons, starting from the crystal as relaxed in r²SCAN+rVV10", "program": "The DFT code; the learned potential PET-MAD; the learned potential PET-OMat", "settings": {"functional": "r2SCAN", "axes": false}, "run_in": "r²SCAN+rVV10", "by_quantity": ["bulk modulus: r²SCAN+rVV10, Reuss's bound at 300 K", "Grüneisen parameter: r²SCAN+rVV10, quasi-harmonic to first order, at 300 K", "heat capacity: r²SCAN+rVV10, quasi-harmonic to first order, at constant pressure, with the electrons' part, if any, at 300 K", "linear thermal expansion: r²SCAN+rVV10, quasi-harmonic to first order, at 300 K; a mean over directions", "mean linear thermal expansion: r²SCAN+rVV10, quasi-harmonic to first order; a mean over directions"], "in_general": "Phonons at a few wavevectors are calculated with the crystal pulled and pushed, after relaxing it in the chosen functional. Grüneisen's relation gives the expansion, at the volume of 0 K. Further anharmonicity and magnetic disorder are left out. For 50 simple crystals at 300 K, PBEsol and r²SCAN were typically 5–10% off measurement, and one time in ten a quarter off (Adachi, 2009; Corruccini and Gniewek, 1961; others). The DFT code gives the forces and stresses. Our own scripts take the compliance and the phonons by finite differences, and sum over the modes. Learned potentials, on structures that they relaxed, usually guide the choice of wavevectors and swelling.", "caveats": ["Learned potentials only chose its wavevectors and screened its stability.", "Here the full approximation takes each frequency as a straight line in the strain. In our test on seven cubic crystals, a fifth to a third of its rise over the first-order value came from that simplification.", "This first-order formula was chosen here over the full quasi-harmonic one because it matched measured expansions better, and this crystal may have been among those compared."]}, "notes": ["In DFT the crystal is stable at the wavevectors that were calculated, near the volume that zero-point motion gives it, and hasn't been tested elsewhere. The electrons are smeared by 0.25 eV, which can hide an instability that comes from states near the Fermi level. The crystal is stable throughout the zone in the learned potentials PET-MAD and PET-OMat, on structures that the potentials relaxed and DFT didn't. Left out are defects, melting and other changes of phase, and any anharmonicity beyond the modes' shift with strain."], "structure": {"origin_choice": 2, "cell": {"a": 4.388, "c": 10.976}, "sites": [["La", "2c", 0.25, 0.25, 0.2612], ["Ag", "2a", 0.75, 0.25, 0], ["Sb", "2b", 0.75, 0.25, 0.5], ["Sb", "2c", 0.25, 0.25, 0.832]], "relaxed_in": "r²SCAN+rVV10", "starting_structure": "a calculated one from the Materials Project"}, "values": {"mean_linear_thermal_expansion_at_300_K_by_r²SCAN+rVV10_in_10⁻⁶/K": 14.1, "mean_linear_thermal_expansion_from_300_to_1000_K_by_r²SCAN+rVV10_in_10⁻⁶/K": 14.3, "mean_Grüneisen_parameter_at_300_K_by_r²SCAN+rVV10": 1.83, "thermal_pressure_coefficient_at_300_K_by_r²SCAN+rVV10_in_MPa/K": 2.83, "Reuss_bulk_modulus_at_300_K_by_r²SCAN+rVV10_in_GPa": "64.1 (and 67.4 at 0 K without vibrations)", "heat_capacity_at_constant_pressure_at_300_K_by_r²SCAN+rVV10_in_J/(K·mol_of_atoms)": 25.2, "volume_at_300_K_with_vibrations_by_r²SCAN+rVV10_in_Å³_per_atom": "26.76 (and 26.41 without them)", "mean_linear_thermal_expansion_at_300_K_in_the_full_quasi-harmonic_approximation_by_r²SCAN+rVV10_in_10⁻⁶/K": 15.3, "share_of_the_positive_part_of_the_expansion_at_300_K_that_modes_with_a_negative_Grüneisen_parameter_cancel_by_r²SCAN+rVV10_in_%": 0}, "notes_on_the_results": {"notes": ["Thermal expansion, quasi-harmonic to first order, in the DFT code with r²SCAN+rVV10. The phonons are frozen waves at one special wavevector, in a supercell of 32 atoms, with the crystal pulled and pushed by up to 0.8%. The wavevectors were chosen by the learned potentials PET-MAD and PET-OMat, which give 16.5 and 19.7 × 10⁻⁶/K for the mean coefficient, on structures that the potentials relaxed and DFT didn't. In our tests such a set typically missed a denser one's mean coefficient by 1%, and one time in ten by 4%.", "At 300 K the mean linear coefficient is 14.1 × 10⁻⁶/K. The mean coefficient is 12.0 at 100 K, 13.8 at 200 K, 14.3 at 400 K, 14.3 at 500 K, 14.4 at 700 K and 14.4 at 1000 K, and averages 14.3 from 300 to 1000 K. By 1300 K its mean length has changed by over 1.7%, beyond which this first-order theory isn't trusted. At face value, and if the crystal stays solid, it gives 14.4 at 1300 K. The modes and the stiffness are kept as at 0 K, so a real crystal's coefficient usually rises further when hot.", "At 300 K the coefficient is the mean Grüneisen parameter, 1.83, times the heat capacity, 1.54 J/(K cm³), over three times the bulk modulus, 66.6 GPa by Reuss's bound, all at the volume that zero-point motion gives at 0 K. The first two multiply to the thermal pressure coefficient, by which the pressure rises at fixed volume: 2.83 MPa/K. The full quasi-harmonic approximation, which lets the crystal soften as it swells, gives 15.3 × 10⁻⁶/K, which is no surer. Here the full approximation takes each frequency as a straight line in the strain. In our test on seven cubic crystals, a fifth to a third of its rise over the first-order value came from that simplification.", "The lowest third of the modes, at 64 cm⁻¹ on average and with 48% of their kinetic energy on Ag, have a Grüneisen parameter of 1.71, and add 4.4 × 10⁻⁶/K to the mean coefficient. For the middle third (102 cm⁻¹, 50% on Sb) those are 1.95 and 5.0, and for the highest (138 cm⁻¹, 59% on Sb) 1.89 and 4.7. In our test, a finer set of wavevectors typically moved such a parameter by under 0.1, but by up to 0.4, and a frequency by up to 6%. No mode at these wavevectors has a negative Grüneisen parameter.", "Zero-point motion changes the static crystal's volume by +0.32%, and warming to 300 K by a further +1.01%, which makes 26.76 Å³ per atom. That takes the bulk modulus from the static crystal's 67.4 GPa to 64.1. The heat capacity at 300 K is 24.6 J/(K·mol of atoms) at constant volume, and 25.2 at constant pressure. Of each, 0.2 is the electrons'.", "The calculated modes' frequencies follow, in cm⁻¹ at the volume of 0 K, with each one's Grüneisen parameter under an even pressure in brackets. At q = (1/4, 1/4, 1/2): 46 (1.79), 49 (1.19), 57 (1.33), 57 (1.08), 72 (1.76), 73 (2.35), 78 (2.05), 82 (2.11), 83 (3.40), 90 (1.61), 94 (1.58), 98 (1.77), 109 (1.73), 112 (1.48), 113 (2.00), 114 (2.04), 121 (1.94), 128 (1.73), 132 (2.03), 133 (1.83), 138 (1.71), 149 (2.13), 150 (1.76), 152 (1.98). Here q is in the reciprocal axes of the conventional cell."], "on_the_method": {"caveats": ["The wavevectors were chosen by the learned potentials PET-MAD and PET-OMat, which give 16.5 and 19.7 × 10⁻⁶/K for the mean coefficient, on structures that the potentials relaxed and DFT didn't. In our tests such a set typically missed a denser one's mean coefficient by 1%, and one time in ten by 4%.", "For the middle third (102 cm⁻¹, 50% on Sb) those are 1.95 and 5.0, and for the highest (138 cm⁻¹, 59% on Sb) 1.89 and 4.7. In our test, a finer set of wavevectors typically moved such a parameter by under 0.1, but by up to 0.4, and a frequency by up to 6%."]}}, "run_times": {"this_calculation": ["The learned potential PET-MAD, relaxation, and quasi-harmonic phonons in supercells (8-atom unit cell): 2.2 min on 4 vCPUs (AMD EPYC).", "The learned potential PET-OMat, relaxation, and quasi-harmonic phonons in supercells (8-atom unit cell): 86 s on 4 vCPUs (AMD EPYC).", "r²SCAN+rVV10 single point, 12 runs (8 atoms, 384 k-points): 16 to 51 s each on 4 vCPUs, summing to 5.3 min.", "r²SCAN+rVV10 single point, 8 runs (32 atoms, 48 k-points): 50 s to 2.7 min each on 16 vCPUs (AMD EPYC), summing to 10 min.", "Together these used 3.3 vCPU-hours."]}}